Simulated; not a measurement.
{"formula": "BaLuCuS3", "space_group": "Cmcm", "property": "band gap", "method": {"name": "HSE06, without phonons or spin–orbit coupling, but for the values that name the coupling", "program": "dft", "known_error": "In our tests on 80 compounds of Cu or Ag, HSE06 missed the measured gap by 0.35 eV on average, and was usually too narrow."}, "notes": ["Coordinates of k are in the reciprocal axes of the conventional cell."], "values": {"band_gap_eV": 2.07, "gap_type": "indirect", "valence_top_at": "Γ", "conduction_bottom_at": "zone-boundary point k = (0, 1, 0)", "least_direct_gap_eV": 2.32, "least_direct_gap_at": "zone-boundary point k = (0, 1, 0)", "band_gap_with_spin_orbit_eV": 2.07}, "structure": {"cell": {"a": 3.96, "b": 13.504, "c": 10.054}, "sites": [["Ba", "4c", 0, 0.2563, 0.25], ["Lu", "4a", 0, 0, 0], ["Cu", "4c", 0, 0.5328, 0.25], ["S", "4c", 0, 0.9359, 0.25], ["S", "8f", 0, 0.3703, 0.5597]], "relaxed_in": "r²SCAN", "starting_structure": "a calculated one, made by putting other elements into a structure from the Materials Project or the Crystallography Open Database and relaxing it with the learned potential PET-OMat"}, "ground_state": {"method": "r²SCAN", "program": "dft", "energy_above_hull_meV_per_atom": 0, "band_gap_eV": 1.37, "magnetic_order": "none"}, "notes_on_the_results": {"notes": ["Spin–orbit coupling doesn't change the gap in r²SCAN on this structure, and so is taken not to change HSE06's."]}, "run_times": {"this_property": ["HSE06 single point with band energies (12 atoms, 81 k-points, bands at 4 k-points): 28 s on 16 vCPUs (AMD EPYC).", "r²SCAN+SOC single point with band energies (12 atoms, 48 k-points, with a search for the band edges over many further k-points): 22 s on 16 vCPUs (Intel Xeon).", "Together these used 13 vCPU-minutes.", "Of these, the runs added for a study of the band edges with spin–orbit coupling (methods run: r²SCAN+SOC) used 5.9 vCPU-minutes.", "A calculation may also rest on runs that weren't added for it."]}}